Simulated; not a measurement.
{"formula": "ErCuIn", "space_group": "P-62m", "property": "surface energy and work function", "of": {"face": "(1 1 -2 1)", "terminations": ["CuIn, with Er at 0.46 Å beneath it as cut", "2 Cu, with 2 Er at 0.24 Å beneath it as cut"]}, "method": {"name": "r²SCAN on a slab", "program": "our DFT code", "known_error": "In our r²SCAN tests, work functions were 0.2 eV too low on average and up to 0.7 (37 faces of 16 crystals), and five elements' mean surface energies within 21% of measurement; compounds' are untested."}, "notes": ["The surface stress is rough: in our test on one face of a metal, it went from 0.8 to 1.9 N/m with the mesh and the thickness.", "The cut breaks 13.1 Er–In (3.13 to 3.28 Å), 10.2 Er–Cu (2.95 to 3.04 Å), 7.3 Cu–In (2.70 to 2.80 Å) and 2.9 In–In (3.30 Å) bonds per nm², for the two new faces together.", "The slab's two sides differ, so its energy and stress are their means, and any pair of numbers is in the order of the terminations.", "The slab is bare and stoichiometric. A learned potential (PET-OMat) chose its cut and starting positions, from which r²SCAN relaxed it, with its middle held. A reconstruction may have been missed, and no other thickness was tried.", "The remaining notes are on the crystal's structure and ground state.", "Er is calculated as trivalent, with its 4f electrons held in the core, so their moment and levels are left out. Its PAW file is pslibrary's, regenerated with an added f projector that was set by agreement with VASP."], "values": {"mean_surface_energy_J_per_m2": 1.23, "work_function_eV": [4.15, 3.56], "mean_tensile_surface_stress_averaged_over_directions_N_per_m": 1.1, "outer_atoms_move_out_from_slab_middle_A": [{"Cu": -0.07, "In": -0.02}, {"Cu": -0.26}]}, "structure": {"cell": {"a": 7.424, "c": 3.825}, "sites": [["Er", "3f", 0.4094, 0, 0], ["Cu", "1a", 0, 0, 0], ["Cu", "2d", "1/3", "2/3", 0.5], ["In", "3g", 0.7431, 0, 0.5]], "relaxed_in": "r²SCAN", "starting_structure": "a calculated one from the Materials Project", "slab": {"atoms": 36, "thickness_A": 10.7, "surface_cell": {"a": 8.35, "b": 8.35, "gamma": 100.7}}}, "ground_state": {"method": "r²SCAN", "program": "our DFT code", "energy_above_hull_meV_per_atom": 0, "magnetic_order_without_4f_moments": "none"}, "run_times": {"this_property": ["The learned potential PET-OMat, first guess at the structure, which DFT may not use (9 atoms): 7 s on 4 vCPUs (AMD EPYC).", "The learned potential PET-OMat, screening and relaxations of candidate slabs, 3 runs (at most 112 atoms): from 26 s (1 face) to 3.5 min (10 faces) on 16 vCPUs, summing to 4.5 min.", "Our DFT code, r²SCAN relaxation in a fixed cell, 4 runs (cell with vacuum): from 18 s (27 atoms, 25 k-points, 4 steps) to 2.5 min (36 atoms, 25 k-points, 5 steps) on 16 vCPUs, summing to 5.4 min.", "Our DFT code, r²SCAN single point, 5 runs: from 23 s (27 atoms, 64 k-points, cell with vacuum) to 1.9 min (36 atoms, 49 k-points, cell with vacuum) on 16 vCPUs, summing to 6.2 min.", "Our DFT code, r²SCAN single point, 3 runs (9 atoms): from 68 s (1,088 k-points) to 4.4 min (1,320 k-points) on 4 vCPUs (Intel Xeon), summing to 9.7 min.", "Together these used 4.9 vCPU-hours.", "These runs were for 4 cuts of its faces together."]}}